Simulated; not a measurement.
{"title": "A matched pair for the selective deposition of Co: CoCp(CO)₂, with no inhibitor, on Cu(111) and on SiOCH", "precursor": "CoCp(CO)₂ [dicarbonyl(cyclopentadienyl)cobalt]", "co-reactant": "H₂ [hydrogen]", "series": ["Selective deposition: each precursor, with no inhibitor, on two surfaces. The first is bare Cu(111), and the second is methylated amorphous SiO₂ (a model of SiOCH), with 2.8 Si–CH₃ and 1.4 OH per nm²", "Selective deposition: CoCp(CO)₂ [dicarbonyl(cyclopentadienyl)cobalt], with no inhibitor, on two surfaces. The first is bare Cu(111), and the second is each member in turn"], "method": "Plane-wave PAW DFT, on periodic slabs. Learned potentials quenched any glass and proposed the poses and paths, and r²SCAN+rVV10 refined the lowest, so it gives the structures, bond lengths and charges. The other functionals' energies are single points on those structures, with hybrids only where the slab has a gap. A lower pose or path may exist, and only a few sorts of first reaction were searched.", "known_errors": "Such calculations failed our test of whether they predict a measured selectivity. A kinetic rule, which we fixed beforehand, turned their energies into a call of growth on one surface, on the other, or with no selectivity. It was right for 22 of 50 published cases (44%), where always saying “no selectivity” is right for 25. Of the 25 selective cases it got 6 and had 3 backwards, and it called 9 of the other 25 selective. Where all the functionals agreed it was right for 19 of 38. On 24 further cases it got 11, as does that same guess. This tests the slabs, the energies and that rule together, and says nothing of any one energy's accuracy. The simpler comparisons of rates that are given here weren't tested themselves, and neither they nor the methods' agreement should be read as a forecast of whether or where a film grows. Each surface is one small, ideal patch, which is taken to stay as it is. A rate is that of the most reactive site that was found, however scarce, so a face with few such sites can seem as reactive as one with many. Steps, grain boundaries, dirt, later reactions, the precursor's decomposition in the gas and the growth of nuclei are left out, so a ratio of first steps' rates isn't a film's selectivity. This method's transition states missed our check against measurements: r²SCAN+rVV10 put 18 of 19, mostly of small molecules on silicon and metals, lower against the gas than experiments do, and was off by 0.38 eV on average (76% of their mean size, or 3.7 decades in a rate at 250 °C), and rev-vdW-DF2 by 0.30 eV (59%). A second check judged r²SCAN+rVV10's mean errors by pass marks that we fixed beforehand. Its measurements are mostly of small molecules, and its desorptions mostly of weakly bound ones, near 200 K. The 55 free-energy barriers to desorption from metals were 22% off, mostly too high, which passes, but is no better than guessing one value for all (rev-vdW-DF2 was 30% off, mostly too low, and misses). Without Au and Ag r²SCAN+rVV10's error is 32%, which would miss. The 31 on bare oxides and graphite were 18% off, which passes (rev-vdW-DF2 was 29% off, and misses). The 20 prefactors of desorption were 1.5 decades off, mostly too high, which only just passes, but is no better than guessing one value for all. The 16 free-energy barriers to a first reaction on metals were 26% off, mostly too low, which misses (rev-vdW-DF2 was 26% off, mostly too low, and misses). The 14 free-energy barriers to a layer's decomposition on metals were 51% off, mostly too high, which misses, and is no better than guessing one value for all (rev-vdW-DF2 was 50% off, and misses). The worst was four times too high, in a perfect layer that left its fragments no free site, and 3 more layers gave no value. The 10 chances that a precursor reacts at a collision were 4.2 decades off, too high in 8, which misses, and is no better than guessing one value for all (rev-vdW-DF2 was 4.0 decades off, too high in 8, and misses). About half of those references are our estimates from the dose that saturates a face, whereas the calculation is for its best site. The 12 chances that H₂ or CH₄ reacts at a collision with a metal were 1.6 decades off, too high in 12, which passes (rev-vdW-DF2 was 1.0 decades off, too high in 10, and passes). The 43 full layers' densities were 27% off, which misses. On metals the outcome was right for 42 of 43 molecules that react on heating, and 18 of 27 that leave whole, which misses. Another 5 of its slowest cases hadn't ended. No rate was checked for a precursor of Mo, Ru or Hf, on a native oxide, or for any precursor on a layer. The SiOCH slab may not be in its lowest form. ", "definitions": "Energies are electronic ones, in eV, with no zero-point term. A binding energy, a top and a reaction energy count from the surface and the molecule apart, and are negative where they lie lower. A reaction's top is its highest saddle, or what stands in for one, and its products may lie higher still. Its barrier is that top above the whole molecule's bound state, as it's given. No barrier was searched between that state and the gas or a path's start, so the desorption barrier is taken as the binding's size. A reaction's values are those of the site where its path was followed, and its product may lie lower at another. A table of the fastest reaction's rates takes each method's own fastest at each temperature. A star marks what is bound to the surface, and ·H a molecule or ligand that has taken up a hydrogen.", "rates": {"about": "Rates are by transition-state theory, from each named method's energies on r²SCAN+rVV10's structures, with a value for each temperature. The spread is the range of the methods' logarithms. rev-vdW-DF2 and optB88-vdW are close kin, so their agreement shows little. Gases are ideal, with their translation, rigid rotation, symmetry number and spin. Calculated vibrations are r²SCAN+rVV10's harmonic ones, of the whole molecule and of the surface's light atoms that it engages. A small imaginary one counts as real, and any under 50 cm⁻¹ is raised to that. Estimated vibrations come from a rule of ours, which turns a gas's rigid motions into soft vibrations and is fitted to calculated ones, so their prefactors are only typical ones. On 919 calculated states, most of them outside that fit, it misses the free energy's thermal part by 12% on average (about 13-fold in a rate at 280 °C), and by far more with bulky ligands, so it's shifted to match a like calculated state where there is one. Where H₂ meets a precursor's fragment, the estimate for a top or an added product is instead the median of the like calculated ones, which misses those by 7% on average. Every site is taken to cover 0.2 nm², to match the calculated one, to ignore its neighbours and to trap each molecule that strikes it while it's empty. Desorption follows from that by detailed balance. “At once” marks a constant over kT/h, about 10¹³ s⁻¹, where this theory fails and no spread is given. A reaction's rate is how fast an unreacted site is converted for good, if that were its only reaction. A product can fall back until its by-product leaves, or until a further step uses it up, which is assumed to take a second. Only the time that a site spends unreacted is counted, so a rate can exceed that step's. An H atom that splits off an arriving molecule on a metal is assumed not to return. The rate includes the wait for a molecule, so it can't exceed the collisions, and methods that all reach that limit may still differ on the barrier. Tunnelling, other conformers and a weakly bound molecule's free gliding are left out, so the spread isn't the whole error. These are single steps on an ideal face, and not rates of growth.", "celsius": [150, 250, 350], "pressures_Pa": {"precursor": 10, "co-reactant": 100}}, "surfaces": {"Cu(111)": {"is": "bare Cu(111)", "work_function_eV": {"r²SCAN+rVV10": 4.93}}, "SiOCH": {"is": "methylated amorphous SiO₂ (a model of SiOCH), with 2.8 Si–CH₃ and 1.4 OH per nm²", "note": "This is one patch of 1.5 nm² of one glass, whose sites differ from each other and from other patches'. It has strained small rings, and hollows about 5 Å deep. Its methyls are all on top, where a real low-k film also has them inside, and often pores.", "slab's_band_edges_from_the_vacuum_eV": {"r²SCAN+rVV10": {"highest_filled": -7.73, "lowest_empty": -1.43}, "HSE06-D3(BJ)": {"highest_filled": -8.57, "lowest_empty": -1.24}}}}, "precursor_on_the_clean_surfaces": {"SiOCH": {"cell": "1.45 nm², 109 atoms before the gas, 1×1 k-points and 540 eV", "whole_molecule": {"held_by": "no bond or hydrogen bond, going by distances", "shortest_distances_Å": {"its C to the face's H": 2.5}, "bader_charge_of_the_bound_molecule_e": 0.03, "binding_energy_eV": {"r²SCAN+rVV10": -0.75, "rev-vdW-DF2": -0.63, "optB88-vdW": -0.94, "HSE06-D3(BJ)": -0.82, "ωB97M-V": -0.81, "spread": "0.31 eV (41%)"}, "vibrations": "calculated", "desorption": {"log10_prefactor_per_second_at_250_C": 17.6, "log10_rate_constant_per_second": {"r²SCAN+rVV10": [10.1, 11.5, 12.5], "rev-vdW-DF2": [11.4, 12.6, "at once"], "optB88-vdW": [7.8, 9.7, 10.9], "HSE06-D3(BJ)": [9.2, 10.8, 11.9], "ωB97M-V": [9.3, 10.9, 11.9], "spread": [3.6, 2.9, null]}}}, "fastest_reaction_by_r²SCAN+rVV10_at_250_C": {"equation": "O–H* + CoCp(CO)₂ → O–Co(CO)₂* + CpH", "sort": "exchange of its C₅H₅ with the face's O–H", "lengths_at_its_top_Å": {"O–H, parting": 1.38, "H–C, forming": 1.28, "Co–O, forming": 1.88}, "top_eV": {"r²SCAN+rVV10": 1.12, "rev-vdW-DF2": 1.12, "optB88-vdW": 0.8, "HSE06-D3(BJ)": 1.05, "ωB97M-V": 1.19, "spread": "0.39 eV (35%)"}, "reaction_energy_with_the_by_product_in_the_gas_eV": {"r²SCAN+rVV10": 1.64, "rev-vdW-DF2": 1.52, "optB88-vdW": 1.27, "HSE06-D3(BJ)": 1.38, "ωB97M-V": 1.47, "spread": "0.37 eV (23%)"}, "desorption_barrier_of_the_by_product_eV": {"r²SCAN+rVV10": 0.84, "rev-vdW-DF2": 0.72, "optB88-vdW": 0.83, "HSE06-D3(BJ)": 0.71, "ωB97M-V": 0.82, "spread": "0.13 eV (15%)"}, "vibrations": "calculated", "log10_prefactor_per_second_at_250_C": 12.6}, "other_reactions": [{"equation": "CoCp(CO)₂ → Co(C₅H₅)(CO)* + CO", "r²SCAN+rVV10": {"top_eV": 1.21, "reaction_energy_with_the_by_product_in_the_gas_eV": 1.65}}]}}, "co_reactant_on_the_clean_surface": {"Cu(111)": {"cell": "0.88 nm², 64 atoms before the gas, 4×4 k-points and 510 eV", "whole_molecule": {"held_by": "no bond or hydrogen bond, going by distances", "shortest_distances_Å": {"its H to the face's Cu": 2.99}, "bader_charge_of_the_bound_molecule_e": -0.01, "binding_energy_eV": {"r²SCAN+rVV10": -0.04, "rev-vdW-DF2": -0.04, "optB88-vdW": -0.06, "spread": "0.02 eV"}, "vibrations": "calculated", "desorption": {"log10_prefactor_per_second_at_250_C": 11.4, "log10_rate_constant_per_second": {"r²SCAN+rVV10": [11.9, 11.8, 11.7], "rev-vdW-DF2": [12.0, 11.9, 11.8], "optB88-vdW": [11.8, 11.7, 11.6], "spread": [0.2, 0.2, 0.2]}}}, "fastest_reaction_by_r²SCAN+rVV10_at_250_C": {"equation": "H₂ → H* + H*", "doubts": ["Some of these results are doubtful; see the notes after them."], "sort": "scission of its H–H bond", "lengths_at_its_top_Å": {"H–H, parting": 0.91}, "bader_charge_of_the_gas's_atoms_at_its_end_e": -0.6, "barrier_eV": {"r²SCAN+rVV10": 0.37, "rev-vdW-DF2": 0.57, "optB88-vdW": 0.68, "spread": "0.31 eV (84%)"}, "top_eV": {"r²SCAN+rVV10": 0.33, "rev-vdW-DF2": 0.53, "optB88-vdW": 0.62, "spread": "0.29 eV (88%)"}, "reaction_energy_eV": {"r²SCAN+rVV10": -0.73, "rev-vdW-DF2": -0.38, "optB88-vdW": -0.28, "spread": "0.45 eV (62%)"}, "vibrations": "calculated", "log10_prefactor_per_second_at_250_C": 9.6, "notes_on_the_results": {"doubts": ["By r²SCAN+rVV10 at 250 °C its H could return within a second, so its rate holds only if that H is carried off.", "Its reaction energy is that of a lower form of the product, to which no way was calculated."]}}, "log10_rate_of_the_fastest_reaction_per_site_per_second": {"r²SCAN+rVV10": [0.7, 1.4, 1.8], "rev-vdW-DF2": [-1.7, -0.6, 0.2], "optB88-vdW": [-2.8, -1.5, -0.6], "spread": [3.5, 2.9, 2.4]}}}, "comparison": {"about": "These are calculated steps on ideal slabs, and no forecast of whether or where a film grows, even where the methods agree. A rule that we built on such steps called 22 of 50 published cases of selective deposition rightly (44%), where always saying “no selectivity” gets 25. What follows comes from the same states as the rates above. The precursor's uptake is how often an empty site gains it for at least a second. Where the bound molecule stays that long, every collision is assumed to count, less any that a calculated saddle before that state turns back. Otherwise it's the collisions times the chance of its likeliest reaction that leaves its central atom there. It has a range where a product can fall back or carry that atom off, or where the whole molecule, if it ignored its neighbours, would fill most sites but leaves within a second, as the further step that uses that state up takes a second or no time. Where r²SCAN+rVV10 has a by-product leave within that second, its calculated exit is the further step, and gives no range.", "log10_of_the_precursor's_uptake_on_Cu(111)_over_that_on_SiOCH": {"r²SCAN+rVV10": [19.3, "13.3 to 15.9", "11.0 to 13.9"], "rev-vdW-DF2": ["13.1 to 18.3", "8.1 to 15.5", "6.9 to 13.4"], "optB88-vdW": ["10.1 to 15.0", "5.3 to 12.6", "3.9 to 11.0"], "spread": [9.2, 8.0, 7.1]}, "at_250_C": "By r²SCAN+rVV10, on Cu(111) the precursor is taken up by reacting (CoCp(CO)₂ → C₇H₄CoO₂* + H*, by C–H scission), at about 10^2 s⁻¹, or at about 10^4 s⁻¹ if the product of another path (CoCp(CO)₂ → Co(C₅H₅)(CO)* + CO*), which can fall back, is used up at once. On Cu(111) that holds only if the H that it loses doesn't return. On SiOCH the precursor is taken up by reacting (O–H* + CoCp(CO)₂ → O–Co(CO)₂* + CpH), at under 10^-10 s⁻¹. Its calculated uptake is at least tenfold faster on Cu(111) by all 3 methods."}, "run_times": {"about": "Measured hours of all the calculations that this pair draws on, most of which other records share. A card is a GPU.", "programs": ["dft", "dft", "PET-MAD-S 1.6.0", "dft-python", "simple-dftd3 1.7"], "r²SCAN+rVV10": {"core_hours": 1510.97}, "rev-vdW-DF2": {"core_hours": 44.1}, "optB88-vdW": {"core_hours": 59.1}, "HSE06-D3(BJ)": {"core_hours": 43.4, "card_hours": 0.01}, "ωB97M-V": {"core_hours": 317.58, "card_hours": 0.01}, "searches, and other runs": {"core_hours": 258.01, "card_hours": 0.12}}}